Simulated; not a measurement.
{"formula": "InP", "space_group": "F-43m", "property": "the optical frequencies, with the atoms that move in each", "method": {"name": "lattice dynamics at Γ, starting from the crystal as relaxed in r²SCAN", "program": "our DFT code", "run_in": "r²SCAN", "as_run": ["Our DFT code calculated the vibrations at Γ by perturbation theory in r²SCAN, for the relaxed crystal."], "in_general": "The harmonic frequencies at the zone centre of the primitive cell are calculated in the ground state's own method and magnetic order, for a metal or an insulator. They leave out the longitudinal shift, anharmonicity and the rest of the zone, so they can't show that a crystal is stable. Against 15 or more crystals' measurements, r²SCAN's and HSE06's highest frequency was typically 2 or 3% off, more if soft. Our DFT code gives the force constants, or VASP the forces on displaced atoms, from which our own scripts take them. The scripts impose the crystal's symmetry and the acoustic sum rule, and find the modes."}, "notes": ["Our DFT code calculated the vibrations at Γ by perturbation theory in r²SCAN, for the relaxed crystal."], "values": {"lowest_optical_vibration_at_Γ_in_cm⁻¹": 296, "highest_vibration_at_Γ_without_the_longitudinal_shift_in_cm⁻¹": 296}, "structure": {"cell": {"a": 5.907}, "sites": [["In", "4a", 0, 0, 0], ["P", "4c", 0.25, 0.25, 0.25]], "relaxed_in": "r²SCAN", "starting_structure": "a measured one from the Crystallography Open Database"}, "notes_on_the_results": {"notes": ["Optical vibrations at Γ in cm⁻¹: 296 (×3). Its kinetic energy is 79% P and 21% In. In a polar crystal these are the transverse frequencies.", "Each element's frequency in cm⁻¹, if one of its atoms moved in every primitive cell, all in step, with the other atoms held, as a root mean square over sites and directions: In 136 and P 263. The root mean square of all the frequencies at Γ, with the three acoustic ones as zero, is 209 cm⁻¹."]}, "run_times": {"this_calculation": ["Our DFT code, r²SCAN DFPT Γ-point phonons with their ground state (2 atoms, 432 k-points): 8 s on 4 vCPUs (Intel Xeon)."]}}